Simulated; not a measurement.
{"property": "how strain changes a hop's barrier", "host": "orthorhombic NiSi", "formula": "NiSi", "defect": "Ge on a site of Si paired with a vacancy of Si", "symbol": "Ge_Si–v_Si", "method": "Plane-wave PAW DFT, in a supercell of 96 sites with 4×4×4 k-points, Methfessel–Paxton smearing of 0.2 eV and the defect's own symmetry, at 0 K and without vibrations, dispersion or spin–orbit coupling. The starts are the lowest form and the highest saddle of the lowest path for long-range travel that a search with elastic bands had found in r²SCAN, without strain and with an older build. That path keeps the vacancy within 4.7 Å of the guest. PBEsol relaxed the atoms to 0.005 eV/Å without strain, and to 0.01 at each strain of the series. The saddle, to twice those forces, came from a minimum-mode search on 2×2×2 k-points that tested its curvature and order once but not its ends, and was mostly followed by relaxations across that mode and our own Newton steps along it. r²SCAN and RPBE each moved the atoms again, without strain. Each method has its own lattice and elastic constants, and its cutoff's middle is 390 eV in PBEsol, 570 eV in r²SCAN and 390 eV in RPBE. Each relaxed cell was searched for lower electronic states of that symmetry. A strained one starts from the unstrained structure and magnetic order, so another form may come lower under strain. Dipoles come from the stress less the perfect supercell's, averaged over the defect's own symmetry.", "known_error": "This kind missed its check against measurements. The main methods missed five measured migration volumes, all small and four of them in metals, by 93% of their mean size on average, and one in its sign. PBEsol came within 15% on average of ten activation volumes of diffusion in Cu, Ag, Au and Al, but those are mostly the vacancy's formation. Five interstitials' anisotropies at rest in bcc metals came within 4% on average, though four were measured only as one range. No compound or saddle's anisotropy was checked. The k-mesh suits the barrier and the migration volume, in which its error mostly cancels, but is coarse for each state's own relaxation volume and dipole. ", "definitions": "Strain and stress are positive in tension. The conventional cell's a lies along x and its b in the plane of x and y, and tensors are listed as xx, yy, zz, yz, xz and xy. The elastic dipole is minus the formation energy's slope in the strain, with the atoms' chemical potentials fixed. The relaxation volume is that energy's slope in the pressure, where 1 Å³ is 6.24 meV/GPa. It's the crystal's change of volume at a fixed number of sites. An atom's listed neighbours are only its nearest, and may leave out bonds that are over about a tenth longer. So these volumes and the series leave out the new site that a vacancy's atom may take elsewhere, which its formation volume and enthalpy would include. The barrier is the saddle's energy over the lowest form's, which needn't lie beside it, and leaves out the defect's formation. The migration dipole is the saddle's less the mean over the lowest form's orientations, and a positive migration volume means that pressure raises the barrier. Under biaxial strain the crystal is a film on the named plane with a free face, and under uniaxial stress a bar along the named direction with free sides, both by linear elasticity.", "notes": ["In this host the slopes under biaxial strain or uniaxial stress depend on the k-mesh, and are rough. In four repeats on a finer k-mesh in this host, a slope under biaxial strain or uniaxial stress moved by 12 to 43% of its record's largest.", "Another form lay within 0.15 eV of the lowest, and could fall below it under strain.", "Another path's top lay within 0.15 eV of this saddle, and could come lower under strain.", "Without strain, one such path runs only along one line, or any equivalent one, and the search found none as low that spreads further."], "host_crystal": {"space_group": "Pnma", "a_b_c_Å": {"PBEsol": [5.099, 3.359, 5.511], "r²SCAN": [5.111, 3.345, 5.568], "RPBE": [5.213, 3.378, 5.667]}, "volume_per_atom_Å3": {"PBEsol": 11.8, "r²SCAN": 11.9, "RPBE": 12.48}, "bulk_modulus_GPa": {"PBEsol": 182, "r²SCAN": 179, "RPBE": 156}, "elastic_constants_in_PBEsol_GPa": {"C11": 294, "C12": 178, "C13": 100, "C22": 244, "C23": 165, "C33": 246, "C44": 119, "C55": 142, "C66": 141}}, "lowest_form": {"structure_in_PBEsol": {"point_group_within_0.04_Å": "1", "in_words": "One Ge has 6 Ni at 2.30 to 2.52 Å, and lies on a site of Si, which in the perfect crystal has 6 neighbours at a mean 2.33 Å. A site of Si, which in the perfect crystal has 6 neighbours at a mean 2.33 Å, is empty, with 6 Ni at 2.25 to 2.46 Å from its middle.", "nearest_atoms_Å": ["Ge 0.86 -0.80 0.45", "Ni -2.52 0.80 1.03", "Ni 0.01 0.85 1.82", "Ni 0.15 2.48 -1.74", "Ni 0.14 -0.92 -1.79", "Ni 2.67 -0.88 -1.05", "Ni -0.01 -2.61 1.75", "Ni -2.44 2.51 -1.03", "Ni -2.44 -0.92 -1.04", "Ni 2.56 0.83 1.05", "Ni 2.55 -2.56 1.04"]}, "Bader_charges_and_volumes_in_PBEsol": "Ge +0.27 e and 14.2 Å³; the perfect host's Ni -0.57 e and 12.2 Å³; the perfect host's Si +0.57 e and 11.4 Å³", "elastic_dipole_eV": {"PBEsol": [-4.4, -6.1, 0.9, 0.7, 0.0, 0.1], "r²SCAN": [-4.1, -6.4, 2.4, 0.7, -0.1, 0.1], "RPBE": [-2.9, -5.8, 2.8, 0.8, 0.1, 0.1]}, "relaxation_volume_Å3": {"PBEsol": -1.8, "r²SCAN": -1.5, "RPBE": -1.1}}, "saddle": {"structure_in_PBEsol": {"point_group_within_0.04_Å": "1", "in_words": "One Ge has 6 Ni at 2.31 to 2.50 Å, and lies on a site of Si, which in the perfect crystal has 6 neighbours at a mean 2.33 Å. One Si lies between the sites, with 4 Ni at 2.16 to 2.33 Å and 1 Si at 2.30 Å. A site of Si, which in the perfect crystal has 6 neighbours at a mean 2.33 Å, is empty, with 6 Ni at 2.29 to 2.49 Å from its middle. A site of Si, which in the perfect crystal has 6 neighbours at a mean 2.33 Å, is empty, with 6 Ni at 2.28 to 2.48 Å from its middle.", "nearest_atoms_Å": ["Ge 1.63 -0.63 1.86", "Si -0.69 0.36 -1.07", "Ni 0.96 -0.84 -0.38", "Ni -1.75 -0.76 0.47", "Ni 0.85 1.02 -2.43", "Ni -1.79 0.98 2.47", "Ni -1.77 1.00 -3.03", "Si -2.88 0.96 -0.71", "Ni 0.76 1.01 3.23", "Ni 0.88 2.62 -0.35", "Ni -1.84 -2.37 -3.08", "Ni 3.44 -0.73 0.35", "Ni -1.68 2.61 0.34", "Ni 0.73 -2.43 3.16", "Ni 3.30 1.01 2.47", "Ni 0.78 -2.47 -2.40", "Ni 3.31 -2.39 2.44"]}, "Bader_charges_and_volumes_in_PBEsol": "Ge +0.28 e and 14.1 Å³; Si +0.53 e and 12.6 Å³", "elastic_dipole_eV": {"PBEsol": [4.1, -1.9, 5.1, -1.7, -2.7, -1.2], "r²SCAN": [4.3, -2.2, 6.6, -1.3, -2.2, -1.0], "RPBE": [4.5, -1.8, 6.7, -1.2, -2.1, -0.9]}, "relaxation_volume_Å3": {"PBEsol": 3.3, "r²SCAN": 3.5, "RPBE": 4.2}}, "hop": {"largest_moves_between_its_ends": "Si by (0.7, 1.7, 2.7) Å", "barrier_eV": {"PBEsol": 1.62, "r²SCAN": 1.52, "RPBE": 1.4}, "migration_dipole_eV": {"PBEsol": [8.5, 4.2, 4.2, -1.7, -2.7, -1.2], "r²SCAN": [8.4, 4.1, 4.2, -1.3, -2.2, -1.0], "RPBE": [7.4, 4.0, 3.9, -1.2, -2.1, -0.9]}, "migration_volume_Å3": {"PBEsol": 5.1, "r²SCAN": 5.0, "RPBE": 5.2}, "slopes_of_the_barrier": {"meV_per_%_of_biaxial_strain": {"(0 0 1)": {"PBEsol": -82, "r²SCAN": -84, "RPBE": -75}}, "meV_per_%_of_strain_under_uniaxial_stress": {"[1 0 0]": {"PBEsol": -57, "r²SCAN": -56, "RPBE": -46}}}, "classical_rates_with_an_assumed_prefactor_of_1e13_per_s": {"at_400_°C": {"log10_of_hops_per_s": {"PBEsol": 0.9, "r²SCAN": 1.7, "RPBE": 2.5}, "factor_at_1_GPa_of_pressure": {"PBEsol": 0.58, "r²SCAN": 0.58, "RPBE": 0.57}, "range_of_the_methods_in_decades": 1.6}}}, "agreement_of_the_methods": "Each of the defect's volumes and slopes has 3 methods. Of the 5 that aren't close to zero, they agree on every sign, and their range is a median 19% of the largest size.", "series_in_PBEsol": {"hydrostatic_pressure": {"volume_change_%": [-1.5, 0.0, 1.5], "pressure_GPa": [2.82, 0.0, -2.63], "lowest_form": {"mean_distance_from_Ge_to_its_6_nearest_Ni_Å": [2.379, 2.391, 2.403], "mean_distance_from_an_empty_site_of_Si_to_its_neighbours_Å": [2.349, 2.37, 2.39]}, "saddle": {"mean_distance_from_Ge_to_its_6_nearest_Ni_Å": [2.376, 2.387, 2.399], "mean_distance_from_an_empty_site_of_Si_to_its_neighbours_less_any_that_has_left_its_site_Å": [2.37, 2.386, 2.403]}, "barrier_eV": [1.706, 1.619, 1.534]}, "biaxial_strain_on_(0 0 1)": {"strain_%": [-2.0, -1.0, 0.0, 1.0, 2.0], "stress_GPa": [-6.68, -3.2, 0.0, 2.91, 5.59], "volume_change_per_unit_strain": 0.92, "lowest_form": {"mean_distance_from_Ge_to_its_6_nearest_Ni_Å": [2.382, 2.386, 2.391, 2.396, 2.402], "mean_distance_from_an_empty_site_of_Si_to_its_neighbours_Å": [2.34, 2.355, 2.37, 2.383, 2.397]}, "saddle": {"mean_distance_from_Ge_to_its_6_nearest_Ni_Å": [2.377, 2.383, 2.387, 2.393, 2.4], "mean_distance_from_an_empty_site_of_Si_to_its_neighbours_less_any_that_has_left_its_site_Å": [2.359, 2.373, 2.386, 2.401, 2.415]}, "barrier_eV": [1.75, 1.693, 1.619, 1.531, 1.44]}, "uniaxial_stress_along_[1 0 0]": {"strain_%": [-1.0, 0.0, 1.0], "stress_GPa": [-1.74, 0.0, 1.46], "volume_change_per_unit_strain": 0.32, "lowest_form": {"mean_distance_from_Ge_to_its_6_nearest_Ni_Å": [2.389, 2.391, 2.393], "mean_distance_from_an_empty_site_of_Si_to_its_neighbours_Å": [2.367, 2.37, 2.372]}, "saddle": {"mean_distance_from_Ge_to_its_6_nearest_Ni_Å": [2.386, 2.387, 2.389], "mean_distance_from_an_empty_site_of_Si_to_its_neighbours_less_any_that_has_left_its_site_Å": [2.385, 2.386, 2.389]}, "barrier_eV": [1.675, 1.619, 1.562]}}, "run_times": ["PBEsol relaxation and search for lower states of the perfect supercell, in the DFT code (96 atoms): 40 s on 32 vCPUs (AMD EPYC).", "PBEsol relaxation and search for lower states, in the DFT code (95 atoms): 928 s on 32 vCPUs (Intel Xeon).", "PBEsol relaxations and searches for lower states under strain of the perfect supercell, in the DFT code, 3 runs (96 atoms): 86 to 167 s each on 32 vCPUs (AMD EPYC).", "PBEsol relaxations and searches for lower states under strain, in the DFT code, 3 runs (95 atoms): 429 to 2,787 s each on 32 vCPUs (AMD EPYC, Intel Xeon).", "PBEsol saddle search, in the DFT code (95 atoms): 178 s on 32 vCPUs (Intel Xeon).", "PBEsol saddle search and search for lower states, in the DFT code (95 atoms): 263 s on 32 vCPUs (Intel Xeon).", "PBEsol saddle searches and searches for lower states under strain, in the DFT code, 3 runs (95 atoms): 554 to 907 s each on 32 vCPUs (AMD EPYC, Intel Xeon).", "r²SCAN relaxation and search for lower states of the perfect supercell, in the DFT code (96 atoms): 93 s on 32 vCPUs (AMD EPYC).", "r²SCAN relaxation and search for lower states, in the DFT code (95 atoms): 988 s on 32 vCPUs (AMD EPYC).", "r²SCAN saddle search and search for lower states, in the DFT code (95 atoms): 1,116 s on 32 vCPUs (Intel Xeon).", "RPBE relaxation and search for lower states of the perfect supercell, in the DFT code (96 atoms): 44 s on 32 vCPUs (AMD EPYC).", "RPBE relaxation and search for lower states, in the DFT code (95 atoms): 252 s on 32 vCPUs (Intel Xeon).", "RPBE saddle search and search for lower states, in the DFT code (95 atoms): 273 s on 32 vCPUs (AMD EPYC)."]}